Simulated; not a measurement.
{"formula": "TiNbNi2Si4", "space_group": "P4mm", "property": "plasma frequency and Fermi velocity", "method": {"name": "r²SCAN", "program": "The DFT code and BoltzTraP2 26.3.1", "known_error": "In our tests on 28 metals, its plasma frequencies missed the measured ones by 13% in the median and were mostly too high, most of all in the magnets Fe and FeSn, at 1.7 and 2.6 times the measured."}, "notes": ["BoltzTraP2 interpolated the bands from 440 irreducible k-points. The sums over the Fermi surface are at 300 K, without spin–orbit coupling. The plasma frequency is Drude's, unscreened. All electrons are taken to have one mean free path λ, which isn't calculated. Correlations that make electrons heavier are left out.", "These are the figures of the magnetic order that is given, and can change much with that order."], "caution": "The crystal's structure or ground state is in some doubt; see the notes after the results.", "values": {"plasma_frequency_eV": 2.83, "rms_fermi_velocity_1e5_m_per_s": 3.27, "resistivity_times_mean_free_path_1e-16_ohm_m2": 21.8, "lowest_plasma_frequency_eV": 2.38, "highest_plasma_frequency_eV": 3.03, "resistivity_times_mean_free_path_along_best_axis_1e-16_ohm_m2": 19.7, "resistivity_times_mean_free_path_along_worst_axis_1e-16_ohm_m2": 28.0, "spin_polarisation_of_current_percent": 10}, "structure": {"cell": {"a": 3.56, "c": 8.547}, "sites": [["Ti", "1a", 0, 0, 0], ["Nb", "1b", 0.5, 0.5, 0.4639], ["Ni", "2c", 0.5, 0, 0.7381], ["Si", "1a", 0, 0, 0.5665], ["Si", "1b", 0.5, 0.5, 0.9064], ["Si", "2c", 0.5, 0, 0.2294]], "relaxed_in": "r²SCAN", "starting_structure": "a calculated one from the Open Quantum Materials Database"}, "ground_state": {"method": "r²SCAN", "program": "dft", "energy_above_hull_meV_per_atom": 69, "magnetic_order": "ferromagnetic"}, "notes_on_the_results": {"notes": ["The plasma frequency is 3.03 eV in the ab plane and 2.38 along c, with a root mean square of 2.83.", "The resistivity times λ is 19.7 × 10⁻¹⁶ Ω m² in the ab plane and 28.0 along c, with a harmonic mean of 21.8.", "The mean plasma frequency is 2.09 eV for the majority spin and 1.90 eV for the minority spin, which add in squares. In these sums the two spins have 0.21 and 0.18 states per eV and atom, with root-mean-square velocities of 3.30 and 3.23 × 10⁵ m/s. With one relaxation time, the current's spin polarisation is 10%, in favour of the majority spin.", "The remaining notes are on the crystal's structure and ground state.", "DFT often gives a metal weak moments that the real one lacks, so this one's may not be real."]}, "run_times": {"this_property": ["r²SCAN single point with band energies, 5 runs (8 atoms, 784 k-points, spin-polarised): from 15 s (bands at 75 k-points) to 25 s (bands at 320 k-points) on 16 vCPUs, summing to 1.7 min.", "BoltzTraP2, band interpolation and Boltzmann transport, 3 runs (8 atoms, 9 bands): from 4 s (75 irreducible k-points) to 5 s (440 irreducible k-points) on 4 vCPUs (AMD EPYC), summing to 13 s.", "Together these used 28 vCPU-minutes."]}}